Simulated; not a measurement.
{"formula": "Hf3ZrS8", "space_group": "R-3m", "property": "band gap under pressure", "method": {"name": "r²SCAN+rVV10, from cells of slightly less and more volume with the shape and atoms relaxed, at 0 K", "program": "dft", "known_error": "In our tests of r²SCAN on nine mostly stiff crystals without moments, the gap's dE/d ln V was on average 1.0 eV from the measured one and its dE/dP 7 meV per GPa, though a soft crystal's error per GPa can be many times that."}, "notes": ["Its molecules, chains or layers are only weakly bound to one another, so the modulus, and any slope per GPa, is rough.", "The slopes leave out spin–orbit coupling, which can change them.", "The remaining notes are on the crystal's structure and ground state.", "The gap in r²SCAN+rVV10 is typically 20 to 30% too narrow, by our tests."], "structure": {"cell": {"a": 7.289, "c": 18.011}, "sites": [["Hf", "9d", 0.5, 0, 0.5], ["Zr", "3b", 0, 0, 0.5], ["S", "6c", 0, 0, 0.2463], ["S", "18h", 0.1653, 0.8347, 0.0868]], "relaxed_in": "r²SCAN+rVV10", "starting_structure": "a calculated one from the Alexandria database"}, "values": {"gap_slope_with_pressure_meV_per_GPa": -183, "gap_slope_with_log_volume_eV": 5.09, "least_direct_gap_slope_with_log_volume_eV": 5.55, "hydrostatic_bulk_modulus_GPa": 27.8}, "ground_state": {"method": "r²SCAN+rVV10", "program": "dft", "energy_above_hull_meV_per_atom": 8, "band_gap_eV": 1.19, "band_gap_with_spin_orbit_eV": 1.18, "magnetic_order": "none"}, "notes_on_the_results": {"notes": ["With 2% less and more volume (steps of 0.02 in ln V), and the shape and atoms relaxed, the pressure changes by +0.63 and −0.48 GPa, which is a bulk modulus of 27.8 GPa. Each 1% of volume changes a by 0.11% and c by 0.78%.", "The r²SCAN+rVV10 gap changes by −105 meV when squeezed and by +99 meV when stretched, so dE/d ln V is 5.09 eV and dE/dP is −183.4 meV per GPa.", "The least direct gap changes by −131 meV when squeezed and by +91 meV when stretched, so its dE/d ln V is 5.55 eV and its dE/dP is −199.9 meV per GPa."]}, "run_times": {"this_property": ["r²SCAN+rVV10 relaxation in a fixed cell, 5 runs (12 atoms, 5×5×5 k-mesh): from 7 s (1 step) to 14 s (4 steps) on 16 vCPUs (AMD EPYC), summing to 52 s.", "r²SCAN+rVV10 single point with band energies, 3 runs (12 atoms, 50 k-points): from 10 s to 10 s (both of those: bands at 14 k-points) on 4 vCPUs (AMD EPYC), summing to 30 s.", "Together these used 16 vCPU-minutes."]}}